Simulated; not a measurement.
{"formula": "TiVCr", "space_group": "Cmcm", "property": "magnetic ground state among collinear orders", "method": {"name": "r²SCAN", "program": "dft", "known_error": "On metals of V to Ni other than oxides and halides in our tests, it told rightly whether a magnet has a net moment or is an antiferromagnet in 82 of 96, made strong magnets' net moments 14% too large on average, and gave moments to 13 of 22 that have no magnetic order. Its competing phases and elements may have used any of our builds. Put on one zero, their energies agreed within 0.13 meV per atom in nine of ten, but about one magnetic run in fifty ended in another state."}, "notes": ["The moments are spins alone, and a site's is that within a sphere whose radius is about 0.4 of its atom's shortest bond.", "r²SCAN puts the magnetic metals Cr, Fe and Co too low in energy beside many of their compounds, so one that has been made can seem unstable, most of all where that element is among its competing phases.", "Plain r²SCAN's moments in the antiferromagnetic metals that we tested were about right where the measured ones are large, but 1 to 2 μB too high where those are about 2 μB or less. Plain r²SCAN also gives moments, small or large, to many metals that have no magnetic order."], "caution": "Some of these results are doubtful; see the notes after them.", "values": {"magnetic_order": "antiferromagnetic", "kind_of_order_is_decided_in_this_method": true, "net_moment_μB_per_formula_unit": 0.0, "site_moments_μB": {"Ti": [0.23, -0.23], "V": [1.15, -1.15], "Cr": [1.69, -1.69]}, "list_of_orders": [{"order": "the ground state's order (spins opposed in all of the Cr–V pairs at 2.44 Å, all of the V–V pairs at 2.68 Å, none of the Cr–Cr pairs at 3.19 Å and none of the Cr–V pairs at 4.50 Å)", "energy_meV_per_magnetic_atom": -17.5}, {"order": "spins opposed in all of the Cr–V pairs at 2.44 Å, all of the V–V pairs at 2.68 Å, all of the Cr–Cr pairs at 3.19 Å and all of the Cr–V pairs at 4.50 Å", "energy_meV_per_magnetic_atom": -11.1}, {"order": "spins opposed in all of the Cr–V pairs at 2.44 Å, half of the V–V pairs at 2.68 Å, half of the Cr–Cr pairs at 3.19 Å and none of the Cr–V pairs at 4.50 Å", "energy_meV_per_magnetic_atom": -4.3}, {"order": "Cr opposed to V (spins opposed in all of the Cr–V pairs at 2.44 Å, none of the V–V pairs at 2.68 Å, none of the Cr–Cr pairs at 3.19 Å and all of the Cr–V pairs at 4.50 Å) (0.9 μB on V)", "energy_meV_per_magnetic_atom": 0}]}, "structure": {"cell": {"a": 3.048, "b": 12.791, "c": 4.394}, "sites": [["Ti", "4c", 0, 0.0819, 0.25], ["V", "4c", 0, 0.7607, 0.25], ["Cr", "4c", 0, 0.409, 0.25]], "relaxed_in": "r²SCAN", "starting_structure": "a calculated one from the Alexandria database"}, "ground_state": {"method": "r²SCAN", "program": "dft", "energy_above_hull_meV_per_atom": 77}, "notes_on_the_results": {"notes": ["By their coarse meshes of k-points, the list's energies can be several meV off.", "Spins are opposed in all of the Cr–V pairs at 2.43 Å and in all of the V–V pairs at 2.69 Å. The spins form alternating (100) layers, 1.5 Å apart.", "This is the lowest state found from 25 collinear starts. The list's distances and energies, per V or Cr atom, are from rougher runs with fewer k-points, on the structure relaxed from parallel spins. With the two compared states relaxed and with the full k-points, this state lies 19.0 meV per V or Cr atom below the state that parallel spins led to. Some spins of a parallel start turned over by themselves, so there is no relaxed parallel state to compare with. The list leaves out further states, from +0.5 up."]}}